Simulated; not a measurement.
{"formula": "LaAu9In2", "space_group": "R-3m", "property": "relaxed structure and formation energy", "method": {"name": "r²SCAN", "program": "our DFT code", "known_error": "On alloys and other crystals with few anions or none in our tests, it missed measured formation enthalpies by 0.05 eV per atom and volumes by 1.5% on average. Its competing phases and elements may have used any of our builds. Put on one zero, their energies agreed within 0.13 meV per atom in nine of ten, but about one magnetic run in fifty ended in another state."}, "notes": ["A learned potential took the relaxation's first steps, and DFT finished it. No distortion of lower symmetry was looked for, except any that an order of spins or orbitals brings, so the crystal may be unstable against one.", "The values with spin–orbit coupling rest on a further run, with no atom moved. All the others leave it out. In our tests on six compounds, our DFT code and VASP differed by 0.01 eV per atom on average in the coupling's effect on the formation energy.", "The hull is built from a list of measured and predicted phases of these elements, in the same method. Most of those were relaxed by a learned potential and then loosely by DFT, which in a few left the potential's cell as it was.", "In our tests the cohesive energies of 22 transition metals missed by 0.4 eV per atom on average, and a compound carries its elements' errors in proportion.", "The states at the Fermi level are averaged over about 0.1 eV.", "A label such as Au1 counts that element's sites, in the structure's order.", "The formation energy is relative to double hcp La, fcc Au and tetragonal In.", "Our list of phases has no other structure of this formula, so none was compared."], "structure": {"cell": {"a": 5.64, "c": 26.958}, "sites": [["La", "3a", 0, 0, 0], ["Au", "3b", 0, 0, 0.5], ["Au", "6c", 0, 0, 0.3334], ["Au", "18h", 0.1644, 0.8356, 0.248], ["In", "6c", 0, 0, 0.1451]], "relaxed_in": "r²SCAN", "before_relaxation": {"source": "a calculated one from the Alexandria database", "space_group": "R-3m", "cell": {"a": 5.628, "c": 27.854}, "sites": [["La", "3a", 0, 0, 0], ["Au", "3b", 0, 0, 0.5], ["Au", "6c", 0, 0, 0.333], ["Au", "18h", 0.1651, 0.8349, 0.2486], ["In", "6c", 0, 0, 0.1445]]}}, "values": {"formation_energy_eV_per_atom": -0.282, "energy_above_hull_meV_per_atom": 100, "cohesive_energy_eV_per_atom": 3.58, "band_gap_eV": 0.0, "states_at_fermi_level_per_eV_per_atom": 0.42, "unenhanced_sommerfeld_coefficient_mJ_per_K2_per_mol_of_atoms": 0.98, "density_g_per_cm3": 14.36, "volume_Å3_per_atom": 20.63, "magnetic_order": "none", "formation_energy_with_spin_orbit_eV_per_atom": -0.292, "band_gap_with_spin_orbit_eV": 0.0, "states_at_fermi_level_with_spin_orbit_per_eV_per_atom": 0.41, "dimensions_of_bonding": 3, "is_polar": false, "nearest_neighbours_Å": {"Au–Au": 2.74, "Au–In": 3.21, "La–Au": 3.26}, "neighbours": {"La": "18 Au (6 at 3.26 and 12 at 3.64 Å) and 2 In at 3.91 Å", "Au1": "6 Au at 2.74 Å and 6 In at 3.31 Å [icosahedron]", "Au2": "9 Au (3 at 2.81, 3 at 2.83 and 3 at 3.26 Å) and 3 La at 3.26 Å", "Au3": "7 Au at 2.74 to 2.86 Å, 3 In (1 at 3.21 and 2 at 3.25 Å) and 2 La at 3.64 Å [icosahedron]", "In": "12 Au (3 at 3.21, 6 at 3.25 and 3 at 3.31 Å), 3 In at 3.46 Å and 1 La at 3.91 Å"}, "lowest_mixture_of_other_formulas": [{"formula": "LaAu5In", "space_group": "P4/nmm", "share_of_atoms": 0.583, "formation_energy_eV_per_atom": -0.573, "structure_is_by_analogy": true}, {"formula": "Au10In3", "space_group": "P6_3/m", "share_of_atoms": 0.217, "formation_energy_eV_per_atom": -0.131, "structure_is_from": "the Materials Project"}, {"formula": "Au5In", "space_group": "R32", "share_of_atoms": 0.2, "formation_energy_eV_per_atom": -0.095, "structure_is_from": "Alexandria"}], "energy_above_that_mixture_meV_per_atom": 100}, "notes_on_the_results": {"notes": ["No lower state came from starting with parallel spins."]}, "run_times": {"relaxation_and_ground_state": ["The learned potential PET-MAD, first guess at the structure, which DFT may not use (12 atoms): 11 s on 4 vCPUs (AMD EPYC).", "Our DFT code, r²SCAN single point, 5 runs (12 atoms): from 22 s (32 k-points, spin-polarised) to 64 s (392 k-points) on 4 vCPUs (Intel Xeon), summing to 3.6 min.", "Our DFT code, r²SCAN relaxation, 2 runs (12 atoms, 7 steps): 14 s (196 k-points) and 28 s (392 k-points) on 16 vCPUs (Intel Xeon).", "Our DFT code, r²SCAN single point with band energies (12 atoms, 196 k-points, bands at 98 k-points): 21 s on 16 vCPUs (Intel Xeon).", "Our DFT code, r²SCAN single point with density of states (12 atoms, 108 k-points, 864-point k-mesh for the density of states): 11 s on 16 vCPUs (Intel Xeon).", "Our DFT code, r²SCAN+SOC single point with density of states (12 atoms, 108 k-points, 864-point k-mesh for the density of states): 55 s on 16 vCPUs (Intel Xeon).", "Together these used 50 vCPU-minutes."]}}